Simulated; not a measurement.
{"material": "amorphous SiO₂/largely crystalline HfO₂ with an oxide layer of 75% Ti and 25% Tc", "family": "dipole layers between amorphous silica and largely crystalline hafnia", "design": {"dopant": "Tc", "codopant": "Ti", "share": 75}, "added_cations_1e14_per_cm2": {"Tc": 1.81, "Ti": 5.44}, "method": "Learned potentials made this structure. NEP89 quenched the two films, and PET-MAD relaxed them, and then, with every mass set to 25 u, melted the middle of the stack at 5000 K, held it at 3200 K for 4.5 ps, cooled it to 1400 K in 9 ps and then to 100 K, and relaxed it. r²SCAN at 500 eV (PAW, Γ point, dipole correction) then relaxed it for up to 12 steps, towards 0.12 eV/Å. Atoms tagged 0 stayed where the potentials put them, and those tagged 2 moved as one body. The undoped stacks' and crystalline oxides' values were calculated beforehand in the DFT code, with the same PAW files. A threshold shift is the vacuum step of a blank, which is the same stack with a layer of HfO₂, less this stack's. In trials with Tc alone, no chain of bonds joined the silica to the hafnia in 8 of 11 cells. The shift of such a cell is that of two separate faces with the oxide between them, and not of a bonded gate stack.", "check_against_measurements": "This method missed its check: for six elements, differences between mean shifts were 0.32 V off, where 0.25 was allowed and predicting no change gives 0.44. That supports a large change's direction, and not its size. The other quantities are unchecked. No measured shift was compared for Tc. Measured with Ti alone, in other stacks: about +0.25 V for 1 nm of its oxide (Maeng et al., Applied Physics Letters 96, 082905, 2010).", "limits": "There is no silicon channel, gate metal or fixed charge, and the layer was put at the interface by hand. The potentials have no explicit long-range electrostatics. PET-MAD's energies favour large dipoles more than r²SCAN's do, so it probably exaggerates differences between layers. The slab's free faces can set its gap. The melt's height is fixed by an assumed volume for each oxide, which the added thickness mostly repeats.", "note": "This is one small glass. Its step scatters from glass to glass by 0.6 to 1.2 V, depending on the layer, so only the mean of many is a prediction. A state's shares are as the DFT code divides it among the atoms, and another division would give other shares.", "zero_of_the_shifts": "The blank only adds HfO₂ to HfO₂, which should shift nothing, yet its vacuum step lies 0.26 ± 0.05 V from that of the stack with no layer, for an unknown cause. So the zero of these shifts is unsure by about that much, and those from the blank were mostly more negative than the measured ones.", "threshold_shift_of_all_cells_V": {"mean": -0.349, "standard_error": 0.079, "cells": 114, "mean_from_the_stack_with_no_layer": -0.101}, "left_out_of_the_mean_because": "the gap was under 0.2 eV", "r2SCAN": {"vacuum_step_hafnia_less_silica_eV": -1.486, "slab_gap_eV": 0.054, "highest_filled_state_shares": {"O": 0.92, "Si": 0.06, "Hf": 0.0, "Ti": 0.01, "Tc": 0.02}, "lowest_empty_state_shares": {"O": 0.49, "Si": 0.01, "Hf": 0.0, "Ti": 0.02, "Tc": 0.48}, "threshold_shift_V": -0.419, "largest_force_left_eV_per_angstrom": 0.08, "dopants": {"Tc": {"effective_coordination_number": 3.91, "oxygen_bond_angstrom": 1.735, "share_of_its_oxygens_on_Si": 0.12, "share_of_its_oxygens_on_Hf": 0.12}, "Ti": {"effective_coordination_number": 3.95, "oxygen_bond_angstrom": 1.834, "share_of_its_oxygens_on_Si": 0.48, "share_of_its_oxygens_on_Hf": 0.29}}, "Si_O_Si_bridges": 43, "oxygens_on_one_Si": 10, "O_O_bonds": 0}, "structure_from_the_learned_potentials": {"cell_angstrom": [10.5, 10.5, 30.0], "elements": "O O O O O Si O Si O O O O Si O Si O Si O Si O O O O Si O Si Si Si O Si O O O Si O Si Si O Si Si O O Si O O Si O Si O O O O O O O Si Si O O O O Si O O O O O O Si O O Si O Hf O O O O Hf Hf O O Hf O O Hf O O Hf O Hf O O O O O Hf O Hf O O O O O O O Hf O O O Hf Hf Hf O O Hf O Hf Hf O O O Hf Hf Hf O O O O O O Hf Hf Hf O O Hf O O O O O O Hf O Ti O O O O O O O O O O O O Tc O Ti O O Ti O Tc Ti Ti O O Ti", "tags": "000101110101011001100000000101101110000000101101110011000101111110111101122221211211221121212222121122221221211221121212221111222112111211111212111111111111111111111111111", "positions_angstrom": [[1.98, 3.914, 8.022], [7.871, 2.614, 8.14], [5.545, 5.747, 6.644], [3.085, 8.847, 9.912], [4.013, 0.08, 6.064], [2.556, 0.942, 12.383], [5.963, 5.164, 10.444], [0.43, 5.35, 11.689], [9.98, 6.447, 5.262], [8.575, 4.681, 14.969], [4.756, 4.007, 8.412], [4.167, 0.789, 12.518], [0.583, 4.335, 8.752], [7.243, 9.862, 9.662], [3.942, 7.661, 10.539], [0.914, 9.46, 9.001], [7.845, 2.907, 6.525], [1.958, 5.115, 12.534], [2.269, 10.17, 9.531], [8.814, 4.104, 6.004], [8.344, 1.584, 5.689], [6.611, 7.559, 8.321], [1.002, 4.284, 5.608], [5.262, 9.753, 6.68], [1.362, 9.98, 6.488], [8.335, 0.04, 6.212], [10.143, 5.045, 6.102], [1.294, 9.565, 14.666], [5.351, 8.254, 6.056], [5.806, 3.957, 13.673], [8.827, 9.392, 11.688], [2.798, 0.661, 8.315], [8.002, 6.505, 11.305], [7.904, 0.04, 10.991], [2.236, 2.528, 12.532], [9.176, 7.733, 5.9], [5.084, 4.227, 6.842], [10.095, 8.07, 7.197], [2.203, 3.553, 6.434], [0.196, 9.522, 7.553], [6.27, 3.27, 6.274], [4.989, 9.603, 8.267], [5.653, 0.89, 13.178], [9.394, 0.018, 7.467], [8.691, 1.346, 10.413], [4.548, 4.849, 9.775], [2.123, 1.965, 6.129], [3.04, 3.874, 12.202], [0.012, 3.882, 16.592], [6.944, 4.366, 12.626], [6.756, 10.362, 6.551], [8.835, 9.25, 5.283], [3.812, 6.309, 9.639], [5.455, 8.231, 10.548], [10.26, 2.956, 8.924], [2.582, 0.539, 6.716], [6.294, 7.138, 6.774], [2.092, 0.513, 10.894], [7.734, 7.048, 6.093], [4.272, 4.184, 13.166], [8.215, 3.968, 10.277], [7.4, 4.99, 11.214], [5.93, 4.919, 14.963], [9.762, 4.583, 12.336], [0.344, 6.997, 11.816], [10.331, 5.324, 7.705], [3.58, 3.91, 10.692], [0.878, 5.042, 10.152], [8.755, 2.682, 9.491], [5.929, 2.34, 13.868], [3.7, 4.014, 6.026], [6.107, 8.83, 9.207], [8.778, 10.157, 21.013], [1.784, 7.353, 23.21], [5.281, 0.67, 24.738], [0.033, 0.984, 22.912], [5.28, 3.477, 24.676], [5.4, 5.971, 17.367], [8.784, 2.103, 23.205], [5.418, 1.088, 19.128], [7.222, 10.285, 19.067], [1.781, 0.67, 24.733], [3.516, 3.683, 20.537], [1.96, 7.247, 17.388], [5.285, 8.73, 24.684], [5.285, 7.354, 23.214], [8.229, 2.23, 16.429], [0.003, 2.383, 19.146], [3.534, 10.019, 24.309], [1.827, 7.623, 21.029], [0.035, 10.021, 24.308], [5.476, 4.845, 20.526], [3.533, 0.985, 22.918], [8.784, 5.918, 24.735], [5.279, 5.917, 24.738], [7.038, 8.762, 22.733], [1.678, 1.086, 19.444], [0.033, 6.237, 22.916], [8.797, 1.021, 19.534], [5.275, 7.651, 21.086], [1.782, 5.917, 24.731], [3.533, 6.237, 22.915], [1.78, 3.478, 24.67], [7.033, 6.238, 22.922], [1.762, 10.22, 20.96], [3.527, 3.507, 22.72], [0.031, 4.766, 24.3], [5.176, 10.139, 20.506], [0.033, 8.758, 22.73], [8.614, 4.891, 20.432], [0.009, 3.851, 20.528], [3.529, 4.767, 24.302], [5.282, 2.103, 23.209], [8.782, 2.364, 21.102], [3.65, 7.731, 19.11], [7.035, 10.02, 24.314], [5.292, 2.356, 21.057], [1.782, 2.102, 23.202], [7.052, 8.88, 20.572], [1.787, 8.728, 24.679], [8.782, 3.479, 24.674], [0.028, 3.508, 22.717], [1.779, 6.373, 19.306], [5.16, 6.399, 19.294], [0.009, 9.026, 20.655], [6.764, 7.845, 15.572], [7.031, 3.511, 22.723], [7.034, 0.988, 22.924], [8.785, 8.73, 24.687], [5.385, 0.452, 17.208], [0.151, 1.236, 16.372], [7.032, 4.768, 24.307], [7.048, 3.617, 20.667], [3.466, 9.048, 20.627], [8.787, 7.631, 21.002], [8.788, 0.671, 24.735], [8.964, 6.501, 19.016], [1.795, 2.371, 21.043], [0.135, 5.217, 18.97], [7.024, 7.359, 19.153], [10.156, 9.575, 14.989], [3.542, 8.761, 22.728], [0.064, 7.709, 19.183], [8.785, 7.356, 23.215], [1.722, 0.147, 13.524], [8.627, 8.146, 15.605], [3.743, 6.508, 14.739], [7.974, 10.02, 16.104], [3.45, 5.147, 19.1], [3.55, 7.414, 12.081], [1.757, 4.852, 20.855], [6.753, 0.546, 12.039], [2.925, 10.059, 18.726], [9.136, 1.447, 13.987], [2.092, 9.79, 16.033], [4.55, 8.446, 16.448], [8.915, 7.438, 13.938], [8.147, 4.845, 17.75], [8.848, 3.934, 16.432], [10.465, 10.409, 19.093], [5.917, 9.698, 16.054], [5.678, 10.309, 14.387], [7.067, 2.336, 19.101], [2.907, 8.714, 17.314], [3.539, 2.152, 19.128], [9.277, 0.792, 15.51], [9.139, 7.613, 12.179], [5.374, 6.522, 15.728], [1.538, 8.081, 14.087], [9.078, 7.237, 17.01], [2.606, 6.796, 13.458]]}, "structure_after_r2SCAN": {"cell_angstrom": [10.5, 10.5, 30.0], "elements": "O O O O O Si O Si O O O O Si O Si O Si O Si O O O O Si O Si Si Si O Si O O O Si O Si Si O Si Si O O Si O O Si O Si O O O O O O O Si Si O O O O Si O O O O O O Si O O Si O Hf O O O O Hf Hf O O Hf O O Hf O O Hf O Hf O O O O O Hf O Hf O O O O O O O Hf O O O Hf Hf Hf O O Hf O Hf Hf O O O Hf Hf Hf O O O O O O Hf Hf Hf O O Hf O O O O O O Hf O Ti O O O O O O O O O O O O Tc O Ti O O Ti O Tc Ti Ti O O Ti", "tags": "000101110101011001100000000101101110000000101101110011000101111110111101122221211211221121212222121122221221211221121212221111222112111211111212111111111111111111111111111", "positions_angstrom": [[1.98, 3.914, 8.022], [7.871, 2.614, 8.14], [5.545, 5.747, 6.644], [3.069, 8.878, 10.012], [4.013, 0.08, 6.064], [2.614, 0.967, 12.329], [5.962, 5.205, 10.387], [0.475, 5.4, 11.676], [9.98, 6.447, 5.262], [8.72, 4.691, 14.92], [4.756, 4.007, 8.412], [4.212, 0.746, 12.464], [0.583, 4.335, 8.752], [7.257, 9.881, 9.644], [3.968, 7.679, 10.549], [0.914, 9.46, 9.001], [7.845, 2.907, 6.525], [1.995, 5.171, 12.512], [2.263, 10.185, 9.533], [8.814, 4.104, 6.004], [8.344, 1.584, 5.689], [6.611, 7.559, 8.321], [1.002, 4.284, 5.608], [5.262, 9.753, 6.68], [1.362, 9.98, 6.488], [8.335, 0.04, 6.212], [10.143, 5.045, 6.102], [1.528, 9.503, 14.581], [5.351, 8.254, 6.056], [5.818, 4.003, 13.649], [8.82, 9.442, 11.691], [2.798, 0.661, 8.315], [7.981, 6.505, 11.346], [7.91, 0.079, 10.962], [2.337, 2.55, 12.586], [9.176, 7.733, 5.9], [5.084, 4.227, 6.842], [10.095, 8.07, 7.197], [2.203, 3.553, 6.434], [0.196, 9.522, 7.553], [6.27, 3.27, 6.274], [4.989, 9.603, 8.267], [5.678, 0.918, 13.144], [9.394, 0.018, 7.467], [8.706, 1.377, 10.402], [4.536, 4.874, 9.752], [2.123, 1.965, 6.129], [3.07, 3.923, 12.212], [0.343, 4.086, 16.416], [6.933, 4.314, 12.548], [6.756, 10.362, 6.551], [8.835, 9.25, 5.283], [3.798, 6.336, 9.635], [5.476, 8.25, 10.537], [10.26, 2.956, 8.924], [2.582, 0.539, 6.716], [6.294, 7.138, 6.774], [2.096, 0.609, 10.847], [7.734, 7.048, 6.093], [4.274, 4.354, 13.191], [8.266, 4.021, 10.264], [7.371, 5.006, 11.166], [6.084, 4.963, 14.911], [9.874, 4.597, 12.412], [0.297, 7.032, 11.674], [10.331, 5.324, 7.705], [3.618, 3.926, 10.709], [0.899, 5.016, 10.159], [8.76, 2.704, 9.48], [5.844, 2.383, 13.842], [3.7, 4.014, 6.026], [6.122, 8.844, 9.192], [9.047, 10.282, 20.92], [2.057, 7.489, 23.124], [5.554, 0.806, 24.651], [0.306, 1.12, 22.825], [5.553, 3.614, 24.589], [5.757, 6.012, 17.34], [9.057, 2.239, 23.118], [5.699, 1.225, 19.055], [7.489, 10.409, 18.977], [2.054, 0.807, 24.646], [3.789, 3.802, 20.452], [2.232, 7.314, 17.308], [5.558, 8.867, 24.597], [5.558, 7.49, 23.128], [8.659, 2.237, 16.404], [0.269, 2.513, 19.033], [3.807, 10.155, 24.223], [2.097, 7.756, 20.946], [0.308, 10.157, 24.221], [5.753, 4.967, 20.452], [3.806, 1.121, 22.831], [9.057, 6.054, 24.648], [5.552, 6.053, 24.651], [7.31, 8.898, 22.646], [1.947, 1.209, 19.351], [0.306, 6.373, 22.829], [9.066, 1.143, 19.455], [5.547, 7.782, 20.998], [2.055, 6.053, 24.644], [3.806, 6.374, 22.828], [2.053, 3.614, 24.584], [7.306, 6.374, 22.836], [2.03, 10.359, 20.871], [3.8, 3.643, 22.634], [0.304, 4.903, 24.213], [5.434, 10.261, 20.402], [0.306, 8.894, 22.643], [8.876, 5.014, 20.346], [0.285, 3.958, 20.448], [3.802, 4.903, 24.215], [5.555, 2.239, 23.122], [9.062, 2.495, 21.01], [3.912, 7.841, 19.037], [7.308, 10.156, 24.227], [5.571, 2.474, 20.958], [2.055, 2.238, 23.115], [7.317, 9.008, 20.486], [2.06, 8.865, 24.592], [9.055, 3.615, 24.587], [0.301, 3.644, 22.63], [2.049, 6.48, 19.247], [5.432, 6.524, 19.244], [0.282, 9.157, 20.569], [7.016, 7.935, 15.522], [7.304, 3.648, 22.636], [7.306, 1.124, 22.837], [9.058, 8.866, 24.6], [5.649, 0.568, 17.126], [0.558, 1.316, 16.051], [7.304, 4.904, 24.22], [7.323, 3.737, 20.589], [3.723, 9.174, 20.545], [9.062, 7.756, 20.912], [9.061, 0.808, 24.648], [9.24, 6.62, 18.982], [2.052, 2.503, 20.943], [0.402, 5.336, 18.902], [7.3, 7.487, 19.076], [10.404, 9.584, 15.007], [3.815, 8.897, 22.641], [0.333, 7.83, 19.101], [9.058, 7.493, 23.129], [1.798, 0.1, 13.423], [8.869, 8.19, 15.549], [3.968, 6.616, 14.844], [8.247, 10.135, 16.007], [3.731, 5.27, 19.029], [3.692, 7.358, 12.109], [2.032, 4.972, 20.773], [6.78, 0.63, 12.001], [3.158, 10.156, 18.627], [9.391, 1.406, 13.868], [2.406, 9.787, 15.878], [4.858, 8.508, 16.482], [9.123, 7.46, 13.905], [8.465, 4.873, 17.687], [9.176, 4.015, 16.365], [10.727, 10.532, 18.989], [6.145, 9.785, 16.015], [5.816, 10.331, 14.337], [7.343, 2.465, 19.011], [3.174, 8.779, 17.263], [3.81, 2.264, 19.046], [9.576, 0.826, 15.414], [9.144, 7.656, 12.121], [5.654, 6.589, 15.721], [1.692, 8.003, 14.013], [9.336, 7.263, 16.929], [2.846, 6.716, 13.528]]}, "run_times": ["melt and quench of 2 cells with the learned potential PET-MAD, 64 runs (171 atoms): 2,274 to 5,690 s each on 4 vCPUs (AMD EPYC, Intel Xeon).", "r²SCAN relaxation, 128 runs (171 atoms): 137 to 883 s each on 16 vCPUs (AMD EPYC, Intel Xeon).", "HSE06 single point, 3 runs (171 atoms): 1,009 to 1,162 s each on 16 vCPUs (AMD EPYC)."]}